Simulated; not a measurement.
{"formula": "LaBiAl2O6", "space_group": "Imm2", "property": "effective masses", "method": {"name": "r²SCAN without spin–orbit coupling or phonons, as the bare bands' conductivity masses, averaged over each edge's carriers at 300 K", "program": "The DFT code and BoltzTraP2 26.3.1", "known_error": "Without spin–orbit coupling, masses in compounds of Tl, Pb, Bi, Po or At can be far off, and in our tests on two lead chalcogenides were about four times the measured ones or more."}, "notes": ["A carrier's mass is the harmonic mean over directions.", "The distance to the next band is the least at one k-point, among the states within 0.1 eV of the edge.", "Spin–orbit coupling on its heavy atoms can change the masses markedly.", "Coordinates of k are in the reciprocal axes of the conventional cell.", "The remaining notes are on the crystal's structure and ground state.", "With spin–orbit coupling a gap in r²SCAN is usually too narrow, so it needn't be nearer the real one than the gap without."], "caution": "Some of these results are doubtful; see the notes after them.", "values": {"electron_mass_mₑ": 0.41, "electron_masses_by_direction_mₑ": {"along c": 0.34, "along a": 0.41, "along b": 0.52}, "electron_density_of_states_mass_mₑ": 0.63, "effective_density_of_conduction_states_at_300_K_per_cm3": 1.3e+19, "conduction_bottom_at": "zone-boundary point k = (0.5, 0, 0.5)", "distance_to_the_next_conduction_band_eV": 1.16, "hole_mass_mₑ": 1.7, "hole_masses_by_direction_mₑ": {"along b": 1.4, "along c": 1.9, "along a": 1.9}, "hole_density_of_states_mass_mₑ": 4.5, "effective_density_of_valence_states_at_300_K_per_cm3": 2.4e+20, "valence_top_at": "near k = (0.33, 0, 0.33)", "distance_to_the_next_valence_band_eV": 0.07}, "structure": {"cell": {"a": 5.377, "b": 7.542, "c": 5.423}, "sites": [["La", "2a", 0, 0, 0], ["Bi", "2b", 0, 0.5, 0.0525], ["Al", "4d", 0, 0.2464, 0.4907], ["O", "2a", 0, 0, 0.4446], ["O", "2b", 0, 0.5, 0.4931], ["O", "8e", 0.2455, 0.273, 0.2273]], "relaxed_in": "r²SCAN", "starting_structure": "a calculated one, made by putting other elements into a structure from the Materials Project or the Crystallography Open Database and relaxing it with the learned potential PET-OMat"}, "ground_state": {"method": "r²SCAN", "program": "dft", "energy_above_hull_meV_per_atom": 34, "magnetic_order": "none"}, "notes_on_the_results": {"notes": ["HSE06 puts the valence top near k = (0.71, 0, 0.04), so the holes' masses may differ from these.", "The remaining notes are on the crystal's structure and ground state.", "The crystal's relaxation began in space group Cm with 10 atoms in the primitive cell, and ended within 0.03 Å of the higher symmetry of space group Imm2.", "Without spin–orbit coupling, a wide gap in r²SCAN of an oxide of Bi is typically within about 10% of the measured edge of absorption."]}, "run_times": {"this_property": ["r²SCAN single point with band energies, 2 runs (10 atoms, 75 k-points): 8 s (bands at 1 k-point) and 22 s (bands at 150 k-points) on 4 vCPUs (AMD EPYC).", "r²SCAN single point with band energies, 4 runs (10 atoms, 75 k-points): from 8 s (bands at 295 k-points) to 12 s (bands at 320 k-points) on 16 vCPUs (AMD EPYC), summing to 39 s.", "BoltzTraP2, band interpolation and Boltzmann transport (10 atoms, 6 bands, 666 irreducible k-points): 15 s on 4 vCPUs (AMD EPYC).", "Together these used 13 vCPU-minutes."]}}